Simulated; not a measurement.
{"material": "amorphous B₇₈Si₁₃H₉ at 1.985 g/cm³", "nominal_atomic_percent": {"B": 78.0, "H": 9.0, "Si": 13.0}, "how_its_cells_were_made": "Learned potentials (NEPs) cooled 6 melts of about 107 atoms (starting temperature 2000 to 2300 K) at 4.5 to 20 K/ps, at the stated density. Of several coolings of each, the amorphous one of lowest energy was annealed by the learned potential PET-MAD. The amorphous ones were 6 from NEP89. VASP, in r²SCAN+rVV10 without spin, then relaxed each glass's atoms at 0 K. Springs hindered gas molecules from forming while it was hot. The density is an input. So fast a quench leaves far more dangling bonds than a real film has, and the composition may really crystallise or unmix.", "cell": "Number 1 of 6. One cell's values scatter about the glass's.", "atoms_in_the_cell": {"B": 84, "H": 10, "Si": 14}, "structure": {"method": "A learned potential's quench, last relaxed in r²SCAN+rVV10 by our DFT code.", "cubic_cell_side_angstrom": 10.313, "positions_angstrom": {"B": [[6.41, 9.42, 1.93], [7.69, 4.95, 5.39], [4.75, 6.94, 8.78], [7.28, 3.42, 0.94], [9.98, 4.36, 7.63], [7.15, 2.13, 4.68], [6.57, 1.72, 3.26], [5.62, 8.56, 6.16], [7.03, 0.24, 4.63], [6.09, 7.83, 9.51], [7.0, 7.35, 5.79], [6.71, 5.05, 2.08], [9.91, 4.73, 1.57], [4.55, 2.19, 9.95], [2.06, 8.77, 7.95], [5.0, 8.47, 1.47], [8.58, 8.27, 5.72], [7.23, 0.7, 9.16], [3.44, 6.54, 9.94], [1.22, 1.84, 8.02], [2.66, 7.59, 6.91], [6.45, 2.85, 7.46], [8.93, 4.05, 6.11], [3.51, 0.76, 0.4], [6.83, 9.11, 8.58], [8.71, 4.04, 0.1], [5.66, 4.27, 6.94], [5.33, 2.47, 4.32], [6.79, 9.18, 3.57], [3.55, 9.25, 0.88], [6.45, 5.68, 6.3], [7.99, 6.5, 2.95], [8.39, 9.42, 4.31], [4.82, 1.68, 2.85], [8.94, 3.09, 1.62], [4.93, 5.27, 2.13], [0.65, 3.33, 8.77], [7.6, 3.39, 2.74], [7.33, 5.1, 0.22], [4.66, 10.25, 1.86], [10.2, 1.79, 9.38], [9.26, 3.84, 3.21], [8.65, 1.54, 8.51], [9.33, 6.54, 1.77], [3.98, 5.22, 0.61], [5.49, 9.65, 4.79], [8.99, 1.04, 6.69], [5.24, 6.88, 5.88], [3.54, 6.45, 6.18], [9.2, 3.21, 8.96], [6.31, 2.05, 0.32], [8.96, 5.8, 0.23], [6.34, 10.19, 6.27], [8.1, 10.04, 6.01], [5.61, 1.38, 7.1], [0.52, 1.04, 6.55], [5.83, 0.15, 8.19], [7.29, 8.77, 6.92], [7.65, 7.74, 4.13], [5.86, 7.92, 4.46], [4.71, 5.19, 5.74], [10.04, 1.53, 5.13], [7.85, 4.88, 3.66], [6.71, 8.07, 0.81], [5.78, 1.77, 8.79], [7.63, 6.6, 1.19], [4.4, 7.73, 7.2], [4.36, 8.07, 10.13], [5.61, 2.55, 5.97], [8.21, 2.82, 7.35], [9.86, 3.2, 4.74], [4.78, 1.71, 1.21], [0.89, 7.73, 7.45], [0.36, 4.28, 5.92], [4.07, 3.76, 10.15], [10.11, 0.68, 8.07], [10.15, 7.6, 6.08], [8.53, 2.43, 5.6], [1.4, 3.6, 7.18], [6.18, 0.9, 1.8], [4.27, 5.22, 9.11], [1.07, 2.61, 5.61], [9.48, 5.57, 3.23], [5.03, 8.83, 8.53]], "H": [[10.05, 7.49, 1.72], [0.76, 4.61, 1.37], [3.07, 4.18, 0.61], [2.52, 8.87, 1.34], [10.17, 9.85, 8.41], [2.43, 1.11, 0.78], [1.28, 3.9, 9.61], [2.1, 2.49, 5.01], [2.27, 6.66, 9.72], [2.33, 1.46, 8.25]], "Si": [[1.78, 9.36, 4.02], [4.59, 7.08, 2.97], [3.25, 4.7, 7.36], [6.3, 5.55, 8.74], [9.93, 6.19, 8.55], [3.91, 0.11, 3.85], [0.41, 6.04, 4.81], [1.16, 9.44, 6.3], [7.73, 0.12, 0.68], [4.78, 4.35, 3.85], [3.32, 9.73, 9.16], [9.75, 1.27, 1.19], [10.03, 0.18, 3.5], [2.51, 7.13, 4.27]]}}, "density": {"method": "It's an input.", "g_per_cm3": 1.98}, "pressure": {"method": "The static pressure at that density, in r²SCAN+rVV10 by our DFT code.", "known_error": "It was within 1.5 GPa of VASP's in 19 films. It depends on the quench, and isn't a prediction of a deposited film's stress.", "gpa": -7.0}, "thermal_conductivity": {"method": "Calculated by the harmonic theory of Allen and Feldman, in r²SCAN+rVV10 without spin, by our plane-wave PAW DFT code. That relaxed the cell's atoms again at its volume, to 0.003 eV/Å, and found its force constants by perturbation theory, at 500 eV and the k-point (¼, ¼, ¼). They were interpolated to 4×4×4 wavevectors. The long-ranged forces of the Born charges are left out in this cell, and the levels there are smeared by 0.05 eV. A mode's diffusivity sums its couplings to the others by the heat flux, and we gave that sum's delta function a Gaussian's standard deviation of 1.8 meV, which is four spacings of the lower half of the modes. The modes have Bose–Einstein statistics, and the structure is frozen at every temperature. Anharmonicity, the long free paths of sound waves, any electrons' heat and a film's interfaces are left out.", "known_error": "It failed its check, and can read far too low. For 17 films of silicon nitride, silicon and carbon at room temperature, it gave a median 0.7 of the measured value, and 0.4 to 1.0 for eight in ten. It told them apart no better than one constant does. Hydrogenated silicon came out at a third of the measured value, and a bulk diamond-like carbon at under a tenth. Three carbon films read 0.8 to 1.5 at room temperature, and 0.4 to 0.9 at 100 K.", "cautions": ["Some of these results are doubtful; see the notes after them."], "at_300_k_w_per_m_k": 0.863, "along_x_y_and_z_at_300_k_w_per_m_k": [0.558, 0.92, 1.11], "by_temperature_w_per_m_k": {"100 K": 0.351, "150 K": 0.538, "200 K": 0.681, "250 K": 0.786, "300 K": 0.863, "400 K": 0.962, "500 K": 1.02, "600 K": 1.05}, "notes_on_the_results": {"cautions": ["In this cell, halving or doubling the Gaussian changes the value at 100 K by 22%.", "Its response to a field was very uneven, or off by over 10% by the program's estimate, so it was run again without the field."]}}, "run_times": ["r²SCAN+rVV10 relaxation, perturbation theory with a field and Allen–Feldman sums in our DFT code (108 atoms): 488 s on 16 vCPUs (AMD EPYC).", "r²SCAN+rVV10 relaxation, perturbation theory and Allen–Feldman sums in our DFT code (108 atoms): 358 s on 16 vCPUs (AMD EPYC)."]}